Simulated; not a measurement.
{"series": "Crystals of M3(C5H4F3N2)3 (C5H4F3N2 is Cc1cc(C(F)(F)F)n[n-]1)", "what_changes": "the metal M, or the crystal's form", "about": "These values are gathered from the members' own records, and the series may have further members that aren't given here. A pair of members is compared in the methods that have both. The methods disagree on it if two put it in opposite orders, each by more than any stated margin, and it's otherwise too close to tell if one is within that margin. Signs are counted likewise. A percentage is null where the mean size is within the margin. Agreement between methods doesn't show that they're right.", "quantities": [{"quantity": "the static energy of sublimation, in kJ/mol", "methods_and_checks": ["Plane-wave PAW DFT in VASP 6.6.1, at 520 eV, without spin–orbit coupling. rev-vdW-DF2 relaxed the crystal, with its cell and in its starting symmetry unless a mode at Γ proved clearly unstable, and the free molecule. r²SCAN-D4, r²SCAN+rVV10 and, in all but the dearest crystals, PBE0-D4 are single points on those structures. The compound is taken to stay this crystal and to evaporate whole: melting, other crystal forms, the loss of a ligand and decomposition weren't calculated, so a value doesn't show that it can be sublimed. In a check against measurements, rev-vdW-DF2 met our marks for enthalpies and temperatures, but missed our mark for changes between like compounds. They're mostly halides, carbonyls, cyclopentadienyls and β-diketonates, with no amide or alkoxide. Some vibrations, single points and gases' shapes were redone after its first scores. On 69 measured crystals the enthalpy's mean error was 13% in rev-vdW-DF2, 13% in r²SCAN-D4, 19% in r²SCAN+rVV10 and 11% in PBE0-D4, with biases of +8%, +3%, +17% and +3%. Part of that is the measurements', as two of one compound differ by 13% on average, in the 39 that have several. In rev-vdW-DF2 the change between 92 like pairs was off by 14 kJ/mol (81% of its mean size), with the right sign in 40 of the 53 changes of 10 kJ/mol or more. On 29, the kelvins at which a measured pressure is reached were off by 8%, 12%, 8% and 12%, in that order of methods, and the pressures by a mean 1.0, 1.6, 1.0 and 1.7 powers of ten. For the 16 metal-organics, hypothetical packings included, log10 of the calculated pressure over the measured one averaged +1.2, +1.9, +0.1 and +2.4, and 9 M(acac)3's entropies of sublimation were 12 to 20% too high, which r²SCAN+rVV10's high enthalpies offset. Hypothetical packings were off by 24% in 25 enthalpies and 15% in 6 temperatures, in rev-vdW-DF2. The worst temperature, ZrBr4's, was off by -44%."], "members": [{"member": "Cu3(C5H4F3N2)3 in Cc, COD 4111692", "rev-vdW-DF2": 172.2, "r²SCAN-D4": 182.1, "r²SCAN+rVV10": 205.1, "PBE0-D4": 169.9}, {"member": "Ag3(C5H4F3N2)3 in P-1, COD 4307867", "note": "Free Ag3(C5H4F3N2)3 has 3 modes under 15 cm⁻¹ in size. Unless it's only a group's turning, such a mode swings too far in the harmonic model, and each may overstate the pressure two to four times.", "rev-vdW-DF2": 180.8, "r²SCAN-D4": 195.8, "r²SCAN+rVV10": 225.0, "PBE0-D4": 178.1}], "agreement": {"margin": 2.0, "all methods": {"on_each_member's_sign": {"agree": 2, "disagree": 0}, "on_each_pair's_order": {"agree": 1, "disagree": 0}}, "r²SCAN-D4 against rev-vdW-DF2": {"on_each_member's_sign": {"agree": 2, "disagree": 0}, "on_each_pair's_order": {"agree": 1, "disagree": 0}, "mean_difference": 12.5, "mean_absolute_difference_as_percent_of_the_mean_size": 7.1, "mean_absolute_difference_in_changes_between_members_as_percent_of_their_mean_size": 59.3}, "r²SCAN+rVV10 against rev-vdW-DF2": {"on_each_member's_sign": {"agree": 2, "disagree": 0}, "on_each_pair's_order": {"agree": 1, "disagree": 0}, "mean_difference": 38.5, "mean_absolute_difference_as_percent_of_the_mean_size": 21.8, "mean_absolute_difference_in_changes_between_members_as_percent_of_their_mean_size": 131.4}, "PBE0-D4 against rev-vdW-DF2": {"on_each_member's_sign": {"agree": 2, "disagree": 0}, "on_each_pair's_order": {"agree": 1, "disagree": 0}, "mean_difference": -2.5, "mean_absolute_difference_as_percent_of_the_mean_size": 1.4, "mean_absolute_difference_in_changes_between_members_as_percent_of_their_mean_size": 4.7}}}]}